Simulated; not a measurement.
{"material": "amorphous Si₀.₉P₀.₁O₁.₇₆N₀.₂ on GaN", "family": "amorphous insulators on GaN and silicon carbide", "design": {"channel": "GaN", "host": "Si", "guest": "P", "share": 0.1, "nitrogen": 0.1}, "what": "one periodic stack of amorphous Si₀.₉P₀.₁O₁.₇₆N₀.₂ and GaN(0001), with two interfaces", "formula": "Ga120H18N128O81P4Si37", "method": "Quenched from the melt with the learned potential PET-MAD, and partly relaxed in r²SCAN with the channel's inner planes held. The barriers use this stack's line-up, HSE06 edges for the channel, and dielectric-dependent PBE0 edges for the vibrating glass. The channel is two mirrored halves, whose backs are capped with hydrogen and face each other across a gap.", "check_against_measurements": {"summary": "Barriers for holes were compared with 18 photoemission values from three groups, mostly of simple oxides on GaN. A change of insulator within one group's values was 0.63 eV off, against 1.03 eV for predicting no change, but among the metal oxides alone it was hardly better than predicting no change. Barriers for electrons failed the same check (1.6 eV off, no better than no change), and oxynitrides, the interface's own dipole and the other properties are unchecked.", "properties": {"barrier for holes": {"bar": "missed, with an error in a change of 0.63 eV, where 0.5 was allowed and predicting no change gives 1.03", "least_change_taken_as_resolved": "0.65 eV"}}, "failed": {"barrier for electrons": "an error in a change of 1.63 eV, against a bar of 0.50 and 1.60 for predicting no change"}}, "known_limit": "Against 12 measured cases on GaN and SiC, ten of this method's conduction edges were within about 0.8 eV, as often high as low. MgO's was about 3 eV too low, and that of an oxide of Al and Ti 1.5 eV too high. So a change in the barrier for electrons between insulators was no better than predicting none.", "caveats": ["By our own rule, a cell is partly crystallised if its cations' strongest Bragg peak is over half a perfect crystal's. Glassy ones have 0.15 to 0.4 of it, and some lie between.", "The hybrid's gaps of these glasses can miss those of real films by about 2 eV either way. Silica's is 9.9 eV against a measured 8.9 (Afanas'ev and Stesmans, 2000), and MgO's barriers on GaN are 2.3 eV for holes and 0.1 for electrons, against a measured 1.2 and 2.8 (Supardan and colleagues, 2019)."], "against_photoemission": "This very pair wasn't compared. In the check's SiO₂ on GaN, the barrier for holes is within 0.1 eV of the median of 2 series of measurements (whose values span 1.2 eV). Nitrogen moves the valence edge, and this design may miss by another amount.", "quench_ps": 13.8, "partly_crystallised": false, "strongest_bragg_peak_of_the_cations": 0.218, "barriers_ev": {"electrons": 3.403, "holes": 1.935}, "r2scan_gap_at_one_k_point_ev": 1.478, "largest_force_left_ev_angstrom": 0.031, "structure_from_learned_potential": {"lattice_angstrom": [[9.567, 5.524, 0.0], [-9.567, 5.524, 0.0], [0.0, 0.0, 45.651]], "sites_fractional": [["Ga", 0.0024, 0.4948, 0.614], ["Ga", 0.1673, 0.834, 0.6104], ["Ga", 0.9936, 0.9965, 0.6138], ["Ga", 0.157, 0.3224, 0.616], ["Ga", 0.3323, 0.6641, 0.6126], ["Ga", 0.3311, 0.1667, 0.6126], ["Ga", 0.487, 0.4893, 0.6199], ["Ga", 0.6607, 0.8283, 0.6165], ["Ga", 0.5074, 0.0, 0.6128], ["Ga", 0.6645, 0.3378, 0.6117], ["Ga", 0.8323, 0.6594, 0.615], ["Ga", 0.8223, 0.1666, 0.6187], ["N", 0.1682, 0.6686, 0.5996], ["N", 0.3363, 0.9995, 0.5999], ["N", 0.1602, 0.1586, 0.6], ["N", 0.3257, 0.4939, 0.6017], ["N", 0.4968, 0.8283, 0.5997], ["N", 0.4932, 0.3338, 0.5999], ["N", 0.662, 0.6565, 0.6023], ["N", 0.8291, 0.9987, 0.6028], ["N", 0.6646, 0.1718, 0.5995], ["N", 0.8394, 0.4996, 0.5994], ["N", 0.9971, 0.8324, 0.6007], ["N", 0.9962, 0.3264, 0.6004], ["Ga", 0.1668, 0.6661, 0.5569], ["Ga", 0.3347, 0.0008, 0.5571], ["Ga", 0.1656, 0.166, 0.5575], ["Ga", 0.3329, 0.4982, 0.5586], ["Ga", 0.4999, 0.8325, 0.5573], ["Ga", 0.4991, 0.3347, 0.5577], ["Ga", 0.6651, 0.664, 0.5592], ["Ga", 0.8321, 0.0004, 0.5588], ["Ga", 0.6677, 0.168, 0.5574], ["Ga", 0.8349, 0.5004, 0.5573], ["Ga", 0.9984, 0.833, 0.5573], ["Ga", 0.9995, 0.3318, 0.5583], ["N", 0.0, 0.5, 0.5437], ["N", 0.1667, 0.8333, 0.5437], ["N", 0.0, 0.0, 0.5437], ["N", 0.1667, 0.3333, 0.5437], ["N", 0.3333, 0.6667, 0.5437], ["N", 0.3333, 0.1667, 0.5437], ["N", 0.5, 0.5, 0.5437], ["N", 0.6667, 0.8333, 0.5437], ["N", 0.5, 0.0, 0.5437], ["N", 0.6667, 0.3333, 0.5437], ["N", 0.8333, 0.6667, 0.5437], ["N", 0.8333, 0.1667, 0.5437], ["Ga", 0.0, 0.5, 0.5008], ["Ga", 0.1667, 0.8333, 0.5008], ["Ga", 0.0, 0.0, 0.5008], ["Ga", 0.1667, 0.3333, 0.5008], ["Ga", 0.3333, 0.6667, 0.5008], ["Ga", 0.3333, 0.1667, 0.5008], ["Ga", 0.5, 0.5, 0.5008], ["Ga", 0.6667, 0.8333, 0.5008], ["Ga", 0.5, 0.0, 0.5008], ["Ga", 0.6667, 0.3333, 0.5008], ["Ga", 0.8333, 0.6667, 0.5008], ["Ga", 0.8333, 0.1667, 0.5008], ["N", 0.1667, 0.6667, 0.4868], ["N", 0.3333, 1.0, 0.4868], ["N", 0.1667, 0.1667, 0.4868], ["N", 0.3333, 0.5, 0.4868], ["N", 0.5, 0.8333, 0.4868], ["N", 0.5, 0.3333, 0.4868], ["N", 0.6667, 0.6667, 0.4868], ["N", 0.8333, 1.0, 0.4868], ["N", 0.6667, 0.1667, 0.4868], ["N", 0.8333, 0.5, 0.4868], ["N", 0.0, 0.8333, 0.4868], ["N", 1.0, 0.3333, 0.4868], ["Ga", 0.1667, 0.6667, 0.4439], ["Ga", 0.3333, 1.0, 0.4439], ["Ga", 0.1667, 0.1667, 0.4439], ["Ga", 0.3333, 0.5, 0.4439], ["Ga", 0.5, 0.8333, 0.4439], ["Ga", 0.5, 0.3333, 0.4439], ["Ga", 0.6667, 0.6667, 0.4439], ["Ga", 0.8333, 1.0, 0.4439], ["Ga", 0.6667, 0.1667, 0.4439], ["Ga", 0.8333, 0.5, 0.4439], ["Ga", 0.0, 0.8333, 0.4439], ["Ga", 1.0, 0.3333, 0.4439], ["N", 0.0, 0.5, 0.4299], ["N", 0.1667, 0.8333, 0.4299], ["N", 0.0, 0.0, 0.4299], ["N", 0.1667, 0.3333, 0.4299], ["N", 0.3333, 0.6667, 0.4299], ["N", 0.3333, 0.1667, 0.4299], ["N", 0.5, 0.5, 0.4299], ["N", 0.6667, 0.8333, 0.4299], ["N", 0.5, 0.0, 0.4299], ["N", 0.6667, 0.3333, 0.4299], ["N", 0.8333, 0.6667, 0.4299], ["N", 0.8333, 0.1667, 0.4299], ["Ga", 0.0, 0.5, 0.387], ["Ga", 0.1667, 0.8333, 0.387], ["Ga", 0.0, 0.0, 0.387], ["Ga", 0.1667, 0.3333, 0.387], ["Ga", 0.3333, 0.6667, 0.387], ["Ga", 0.3333, 0.1667, 0.387], ["Ga", 0.5, 0.5, 0.387], ["Ga", 0.6667, 0.8333, 0.387], ["Ga", 0.5, 0.0, 0.387], ["Ga", 0.6667, 0.3333, 0.387], ["Ga", 0.8333, 0.6667, 0.387], ["Ga", 0.8333, 0.1667, 0.387], ["N", 0.1667, 0.6667, 0.373], ["N", 0.3333, 1.0, 0.373], ["N", 0.1667, 0.1667, 0.373], ["N", 0.3333, 0.5, 0.373], ["N", 0.5, 0.8333, 0.373], ["N", 0.5, 0.3333, 0.373], ["N", 0.6667, 0.6667, 0.373], ["N", 0.8333, 1.0, 0.373], ["N", 0.6667, 0.1667, 0.373], ["N", 0.8333, 0.5, 0.373], ["N", 0.0, 0.8333, 0.373], ["N", 1.0, 0.3333, 0.373], ["H", 0.3333, 1.0, 0.3507], ["H", 0.1667, 0.1667, 0.3507], ["H", 0.3333, 0.5, 0.3507], ["H", 0.5, 0.8333, 0.3507], ["H", 0.6667, 0.6667, 0.3507], ["H", 0.6667, 0.1667, 0.3507], ["H", 0.8333, 0.5, 0.3507], ["H", 0.0, 0.8333, 0.3507], ["H", 1.0, 0.3333, 0.3507], ["Ga", 0.9922, 0.4937, 0.0019], ["Ga", 0.1722, 0.8401, 0.0005], ["Ga", 0.9995, 0.9971, 0.9979], ["Ga", 0.1747, 0.3456, 0.9937], ["Ga", 0.3389, 0.6701, 0.0009], ["Ga", 0.3323, 0.1653, 0.0048], ["Ga", 0.484, 0.4914, 0.0005], ["Ga", 0.6668, 0.8338, 0.0001], ["Ga", 0.5024, 0.9956, 0.9999], ["Ga", 0.672, 0.3404, 0.9983], ["Ga", 0.8323, 0.6663, 0.0013], ["Ga", 0.838, 0.1698, 0.0059], ["N", 0.1654, 0.6668, 0.0121], ["N", 0.3413, 0.0044, 0.0162], ["N", 0.1648, 0.1693, 0.011], ["N", 0.327, 0.5004, 0.0156], ["N", 0.5037, 0.8352, 0.0166], ["N", 0.5017, 0.3325, 0.0139], ["N", 0.6602, 0.6611, 0.0127], ["N", 0.8361, 0.0006, 0.0142], ["N", 0.6685, 0.1706, 0.012], ["N", 0.8305, 0.5012, 0.0156], ["N", 0.0, 0.8325, 0.0138], ["N", 0.0057, 0.3328, 0.0152], ["Ga", 0.1672, 0.667, 0.0562], ["Ga", 0.3347, 0.0, 0.0581], ["Ga", 0.1648, 0.1679, 0.0557], ["Ga", 0.3317, 0.4995, 0.0571], ["Ga", 0.5004, 0.8333, 0.0577], ["Ga", 0.5014, 0.3342, 0.0571], ["Ga", 0.6652, 0.6658, 0.0563], ["Ga", 0.8336, 0.9986, 0.0572], ["Ga", 0.6653, 0.1671, 0.0567], ["Ga", 0.8328, 0.5, 0.0575], ["Ga", 0.0002, 0.8334, 0.0566], ["Ga", 0.0029, 0.3343, 0.0574], ["N", 0.0, 0.5, 0.0709], ["N", 0.1667, 0.8333, 0.0709], ["N", 0.0, 0.0, 0.0709], ["N", 0.1667, 0.3333, 0.0709], ["N", 0.3333, 0.6667, 0.0709], ["N", 0.3333, 0.1667, 0.0709], ["N", 0.5, 0.5, 0.0709], ["N", 0.6667, 0.8333, 0.0709], ["N", 0.5, 0.0, 0.0709], ["N", 0.6667, 0.3333, 0.0709], ["N", 0.8333, 0.6667, 0.0709], ["N", 0.8333, 0.1667, 0.0709], ["Ga", 0.0, 0.5, 0.1138], ["Ga", 0.1667, 0.8333, 0.1138], ["Ga", 0.0, 0.0, 0.1138], ["Ga", 0.1667, 0.3333, 0.1138], ["Ga", 0.3333, 0.6667, 0.1138], ["Ga", 0.3333, 0.1667, 0.1138], ["Ga", 0.5, 0.5, 0.1138], ["Ga", 0.6667, 0.8333, 0.1138], ["Ga", 0.5, 0.0, 0.1138], ["Ga", 0.6667, 0.3333, 0.1138], ["Ga", 0.8333, 0.6667, 0.1138], ["Ga", 0.8333, 0.1667, 0.1138], ["N", 0.1667, 0.6667, 0.1278], ["N", 0.3333, 1.0, 0.1278], ["N", 0.1667, 0.1667, 0.1278], ["N", 0.3333, 0.5, 0.1278], ["N", 0.5, 0.8333, 0.1278], ["N", 0.5, 0.3333, 0.1278], ["N", 0.6667, 0.6667, 0.1278], ["N", 0.8333, 1.0, 0.1278], ["N", 0.6667, 0.1667, 0.1278], ["N", 0.8333, 0.5, 0.1278], ["N", 0.0, 0.8333, 0.1278], ["N", 1.0, 0.3333, 0.1278], ["Ga", 0.1667, 0.6667, 0.1707], ["Ga", 0.3333, 1.0, 0.1707], ["Ga", 0.1667, 0.1667, 0.1707], ["Ga", 0.3333, 0.5, 0.1707], ["Ga", 0.5, 0.8333, 0.1707], ["Ga", 0.5, 0.3333, 0.1707], ["Ga", 0.6667, 0.6667, 0.1707], ["Ga", 0.8333, 1.0, 0.1707], ["Ga", 0.6667, 0.1667, 0.1707], ["Ga", 0.8333, 0.5, 0.1707], ["Ga", 0.0, 0.8333, 0.1707], ["Ga", 1.0, 0.3333, 0.1707], ["N", 0.0, 0.5, 0.1847], ["N", 0.1667, 0.8333, 0.1847], ["N", 0.0, 0.0, 0.1847], ["N", 0.1667, 0.3333, 0.1847], ["N", 0.3333, 0.6667, 0.1847], ["N", 0.3333, 0.1667, 0.1847], ["N", 0.5, 0.5, 0.1847], ["N", 0.6667, 0.8333, 0.1847], ["N", 0.5, 0.0, 0.1847], ["N", 0.6667, 0.3333, 0.1847], ["N", 0.8333, 0.6667, 0.1847], ["N", 0.8333, 0.1667, 0.1847], ["Ga", 0.0, 0.5, 0.2276], ["Ga", 0.1667, 0.8333, 0.2276], ["Ga", 0.0, 0.0, 0.2276], ["Ga", 0.1667, 0.3333, 0.2276], ["Ga", 0.3333, 0.6667, 0.2276], ["Ga", 0.3333, 0.1667, 0.2276], ["Ga", 0.5, 0.5, 0.2276], ["Ga", 0.6667, 0.8333, 0.2276], ["Ga", 0.5, 0.0, 0.2276], ["Ga", 0.6667, 0.3333, 0.2276], ["Ga", 0.8333, 0.6667, 0.2276], ["Ga", 0.8333, 0.1667, 0.2276], ["N", 0.1667, 0.6667, 0.2416], ["N", 0.3333, 1.0, 0.2416], ["N", 0.1667, 0.1667, 0.2416], ["N", 0.3333, 0.5, 0.2416], ["N", 0.5, 0.8333, 0.2416], ["N", 0.5, 0.3333, 0.2416], ["N", 0.6667, 0.6667, 0.2416], ["N", 0.8333, 1.0, 0.2416], ["N", 0.6667, 0.1667, 0.2416], ["N", 0.8333, 0.5, 0.2416], ["N", 0.0, 0.8333, 0.2416], ["N", 1.0, 0.3333, 0.2416], ["H", 0.3333, 1.0, 0.2639], ["H", 0.1667, 0.1667, 0.2639], ["H", 0.3333, 0.5, 0.2639], ["H", 0.5, 0.8333, 0.2639], ["H", 0.6667, 0.6667, 0.2639], ["H", 0.6667, 0.1667, 0.2639], ["H", 0.8333, 0.5, 0.2639], ["H", 0.0, 0.8333, 0.2639], ["H", 1.0, 0.3333, 0.2639], ["O", 0.1931, 0.6942, 0.6972], ["O", 0.1731, 0.5807, 0.8339], ["O", 0.137, 0.2649, 0.6544], ["O", 0.3982, 0.6713, 0.9637], ["Si", 0.3522, 0.9609, 0.9434], ["O", 0.6627, 0.5263, 0.6929], ["O", 0.4215, 0.1214, 0.9327], ["O", 0.0579, 0.2379, 0.7493], ["N", 0.4985, 0.9089, 0.7783], ["N", 0.1739, 0.075, 0.7501], ["N", 0.4788, 0.9467, 0.9601], ["Si", 0.3645, 0.4772, 0.7939], ["Si", 0.0111, 0.7397, 0.8593], ["O", 0.6153, 0.6684, 0.8882], ["Si", 0.3067, 0.0193, 0.6683], ["N", 0.0244, 0.8634, 0.7048], ["P", 0.7013, 0.5219, 0.9444], ["Si", 0.9081, 0.1566, 0.7332], ["O", 0.306, 0.3687, 0.7667], ["Si", 0.41, 0.4398, 0.9361], ["O", 0.3151, 0.1494, 0.6526], ["Si", 0.5027, 0.7256, 0.6768], ["O", 0.7078, 0.4216, 0.8041], ["O", 0.7946, 0.7237, 0.7949], ["Si", 0.0282, 0.9561, 0.9284], ["O", 0.433, 0.9929, 0.658], ["O", 0.9301, 0.1736, 0.8791], ["O", 0.8367, 0.434, 0.6914], ["O", 0.6578, 0.507, 0.8544], ["O", 0.5855, 0.7448, 0.7635], ["O", 0.2635, 0.2824, 0.7086], ["O", 0.3017, 0.0234, 0.7032], ["O", 0.7552, 0.7926, 0.7071], ["O", 0.7354, 0.97, 0.8074], ["O", 0.9668, 0.9656, 0.9593], ["O", 0.9647, 0.3774, 0.9112], ["O", 0.9773, 0.4446, 0.7949], ["Si", 0.4703, 0.6626, 0.8957], ["Si", 0.2387, 0.0612, 0.8489], ["O", 0.7329, 0.5254, 0.911], ["O", 0.1434, 0.1341, 0.8633], ["Si", 0.9371, 0.7125, 0.7958], ["O", 0.6886, 0.1708, 0.7967], ["O", 0.7803, 0.3579, 0.7553], ["P", 0.2517, 0.5169, 0.8491], ["N", 0.5352, 0.5298, 0.8009], ["O", 0.8922, 0.9708, 0.8439], ["O", 0.4963, 0.6266, 0.7038], ["O", 0.3523, 0.6774, 0.6571], ["Si", 0.3348, 0.1632, 0.9101], ["Si", 0.718, 0.6087, 0.8818], ["O", 0.1282, 0.3899, 0.9571], ["O", 0.3543, 0.3762, 0.9684], ["O", 0.5333, 0.8717, 0.6924], ["O", 0.9092, 0.412, 0.9665], ["Si", 0.5138, 0.8201, 0.9491], ["Si", 0.1995, 0.6948, 0.7326], ["Si", 0.7629, 0.5003, 0.6719], ["Si", 0.9998, 0.5085, 0.8273], ["Si", 0.3965, 0.157, 0.808], ["P", 0.8937, 0.0538, 0.8159], ["Si", 0.6676, 0.0272, 0.7827], ["O", 0.6144, 0.7439, 0.6528], ["O", 0.9614, 0.016, 0.7899], ["O", 0.2849, 0.8558, 0.9154], ["P", 0.4514, 0.7589, 0.769], ["O", 0.6506, 0.006, 0.6431], ["O", 0.2846, 0.434, 0.8263], ["O", 0.6558, 0.1513, 0.6919], ["Si", 0.6661, 0.2895, 0.782], ["O", 0.0294, 0.8103, 0.9229], ["O", 0.0771, 0.5358, 0.6509], ["N", 0.9681, 0.6444, 0.8272], ["O", 0.8701, 0.7266, 0.8728], ["O", 0.6586, 0.3852, 0.6492], ["Si", 0.6498, 0.6485, 0.7767], ["Si", 0.2624, 0.3594, 0.677], ["Si", 0.9044, 0.9154, 0.697], ["O", 0.1937, 0.8311, 0.7432], ["O", 0.7724, 0.0726, 0.7539], ["Si", 0.1214, 0.7373, 0.9156], ["O", 0.1801, 0.0953, 0.9241], ["Si", 0.8174, 0.2808, 0.6859], ["O", 0.2153, 0.4685, 0.6911], ["O", 0.3436, 0.1135, 0.878], ["O", 0.9273, 0.3991, 0.854], ["O", 0.0748, 0.5425, 0.743], ["Si", 0.1725, 0.9505, 0.7266], ["O", 0.2194, 0.9241, 0.9647], ["O", 0.9059, 0.2724, 0.7128], ["O", 0.3855, 0.6345, 0.8634], ["O", 0.1642, 0.8716, 0.6543], ["O", 0.8231, 0.6398, 0.9604], ["N", 0.2299, 0.1273, 0.8102], ["O", 0.4949, 0.2101, 0.778], ["O", 0.6513, 0.3795, 0.9583], ["Si", 0.5949, 0.4437, 0.8231], ["O", 0.1063, 0.6146, 0.9374], ["Si", 0.6406, 0.6297, 0.7128], ["O", 0.6667, 0.8589, 0.9609], ["Si", 0.0049, 0.8073, 0.6687], ["O", 0.9221, 0.6216, 0.7674], ["O", 0.8616, 0.2642, 0.6535], ["Si", 0.1131, 0.0238, 0.786], ["O", 0.9353, 0.9647, 0.9015], ["O", 0.9585, 0.2053, 0.8198], ["O", 0.4679, 0.2939, 0.8298], ["O", 0.3516, 0.7124, 0.7418], ["O", 0.3614, 0.6253, 0.789], ["Si", 0.9372, 0.4857, 0.7635], ["Si", 0.5778, 0.0104, 0.6734], ["O", 0.4056, 0.4411, 0.6577], ["Si", 0.9864, 0.3363, 0.8789], ["O", 0.0698, 0.8624, 0.7901], ["Si", 0.206, 0.2459, 0.7422], ["O", 0.4102, 0.3315, 0.9128], ["O", 0.655, 0.5813, 0.7456], ["O", 0.3664, 0.0315, 0.83], ["O", 0.0742, 0.6734, 0.8825], ["O", 0.1169, 0.8981, 0.8529], ["O", 0.9423, 0.9192, 0.6602], ["O", 0.5059, 0.8023, 0.9129], ["N", 0.8844, 0.6534, 0.6555], ["O", 0.9233, 0.0557, 0.7094], ["Si", 0.1949, 0.5835, 0.6743], ["O", 0.1592, 0.4154, 0.8727], ["Si", 0.9833, 0.0628, 0.8729], ["Si", 0.0308, 0.4448, 0.9428], ["O", 0.3661, 0.5302, 0.9155], ["O", 0.5773, 0.5524, 0.9457]]}, "structure_after_r2scan": {"lattice_angstrom": [[9.567, 5.524, 0.0], [-9.567, 5.524, 0.0], [0.0, 0.0, 45.651]], "sites_fractional": [["Ga", 0.0035, 0.4941, 0.6144], ["Ga", 0.1692, 0.8346, 0.6101], ["Ga", 0.9954, 0.9974, 0.614], ["Ga", 0.159, 0.3232, 0.6159], ["Ga", 0.3333, 0.6641, 0.6127], ["Ga", 0.3328, 0.1673, 0.6126], ["Ga", 0.4897, 0.4904, 0.6198], ["Ga", 0.6637, 0.8296, 0.6166], ["Ga", 0.5083, 0.0005, 0.6128], ["Ga", 0.6666, 0.3391, 0.6119], ["Ga", 0.8352, 0.6608, 0.6148], ["Ga", 0.8234, 0.1668, 0.6188], ["N", 0.1697, 0.6689, 0.5996], ["N", 0.3377, 0.0002, 0.5998], ["N", 0.1622, 0.1593, 0.6001], ["N", 0.3279, 0.4948, 0.6017], ["N", 0.4986, 0.8291, 0.6], ["N", 0.495, 0.3343, 0.5999], ["N", 0.6642, 0.6575, 0.6023], ["N", 0.8311, 0.9991, 0.6026], ["N", 0.6654, 0.1721, 0.5997], ["N", 0.8415, 0.5003, 0.5994], ["N", 0.9996, 0.8335, 0.6006], ["N", 0.9978, 0.3264, 0.6004], ["Ga", 0.1669, 0.666, 0.557], ["Ga", 0.3349, 0.001, 0.5571], ["Ga", 0.1657, 0.1661, 0.5576], ["Ga", 0.333, 0.4983, 0.5586], ["Ga", 0.5001, 0.8326, 0.5574], ["Ga", 0.4994, 0.3348, 0.5577], ["Ga", 0.6653, 0.664, 0.5593], ["Ga", 0.8326, 0.0006, 0.5588], ["Ga", 0.6678, 0.1681, 0.5575], ["Ga", 0.8352, 0.5005, 0.5574], ["Ga", 0.9986, 0.8333, 0.5574], ["Ga", 0.9997, 0.3319, 0.5584], ["N", 0.0, 0.5, 0.5437], ["N", 0.1667, 0.8333, 0.5437], ["N", 0.0, 0.0, 0.5437], ["N", 0.1667, 0.3333, 0.5437], ["N", 0.3333, 0.6667, 0.5437], ["N", 0.3333, 0.1667, 0.5437], ["N", 0.5, 0.5, 0.5437], ["N", 0.6667, 0.8333, 0.5437], ["N", 0.5, 0.0, 0.5437], ["N", 0.6667, 0.3333, 0.5437], ["N", 0.8333, 0.6667, 0.5437], ["N", 0.8333, 0.1667, 0.5437], ["Ga", 0.0, 0.5, 0.5008], ["Ga", 0.1667, 0.8333, 0.5008], ["Ga", 0.0, 0.0, 0.5008], ["Ga", 0.1667, 0.3333, 0.5008], ["Ga", 0.3333, 0.6667, 0.5008], ["Ga", 0.3333, 0.1667, 0.5008], ["Ga", 0.5, 0.5, 0.5008], ["Ga", 0.6667, 0.8333, 0.5008], ["Ga", 0.5, 0.0, 0.5008], ["Ga", 0.6667, 0.3333, 0.5008], ["Ga", 0.8333, 0.6667, 0.5008], ["Ga", 0.8333, 0.1667, 0.5008], ["N", 0.1667, 0.6667, 0.4868], ["N", 0.3333, 1.0, 0.4868], ["N", 0.1667, 0.1667, 0.4868], ["N", 0.3333, 0.5, 0.4868], ["N", 0.5, 0.8333, 0.4868], ["N", 0.5, 0.3333, 0.4868], ["N", 0.6667, 0.6667, 0.4868], ["N", 0.8333, 1.0, 0.4868], ["N", 0.6667, 0.1667, 0.4868], ["N", 0.8333, 0.5, 0.4868], ["N", 0.0, 0.8333, 0.4868], ["N", 1.0, 0.3333, 0.4868], ["Ga", 0.1667, 0.6667, 0.4439], ["Ga", 0.3333, 1.0, 0.4439], ["Ga", 0.1667, 0.1667, 0.4439], ["Ga", 0.3333, 0.5, 0.4439], ["Ga", 0.5, 0.8333, 0.4439], ["Ga", 0.5, 0.3333, 0.4439], ["Ga", 0.6667, 0.6667, 0.4439], ["Ga", 0.8333, 1.0, 0.4439], ["Ga", 0.6667, 0.1667, 0.4439], ["Ga", 0.8333, 0.5, 0.4439], ["Ga", 0.0, 0.8333, 0.4439], ["Ga", 1.0, 0.3333, 0.4439], ["N", 0.0, 0.5, 0.4299], ["N", 0.1667, 0.8333, 0.4299], ["N", 0.0, 0.0, 0.4299], ["N", 0.1667, 0.3333, 0.4299], ["N", 0.3333, 0.6667, 0.4299], ["N", 0.3333, 0.1667, 0.4299], ["N", 0.5, 0.5, 0.4299], ["N", 0.6667, 0.8333, 0.4299], ["N", 0.5, 0.0, 0.4299], ["N", 0.6667, 0.3333, 0.4299], ["N", 0.8333, 0.6667, 0.4299], ["N", 0.8333, 0.1667, 0.4299], ["Ga", 0.0, 0.5, 0.387], ["Ga", 0.1667, 0.8333, 0.387], ["Ga", 0.0, 0.0, 0.387], ["Ga", 0.1667, 0.3333, 0.387], ["Ga", 0.3333, 0.6667, 0.387], ["Ga", 0.3333, 0.1667, 0.387], ["Ga", 0.5, 0.5, 0.387], ["Ga", 0.6667, 0.8333, 0.387], ["Ga", 0.5, 0.0, 0.387], ["Ga", 0.6667, 0.3333, 0.387], ["Ga", 0.8333, 0.6667, 0.387], ["Ga", 0.8333, 0.1667, 0.387], ["N", 0.1667, 0.6667, 0.373], ["N", 0.3333, 1.0, 0.373], ["N", 0.1667, 0.1667, 0.373], ["N", 0.3333, 0.5, 0.373], ["N", 0.5, 0.8333, 0.373], ["N", 0.5, 0.3333, 0.373], ["N", 0.6667, 0.6667, 0.373], ["N", 0.8333, 1.0, 0.373], ["N", 0.6667, 0.1667, 0.373], ["N", 0.8333, 0.5, 0.373], ["N", 0.0, 0.8333, 0.373], ["N", 1.0, 0.3333, 0.373], ["H", 0.3333, 1.0, 0.3507], ["H", 0.1667, 0.1667, 0.3507], ["H", 0.3333, 0.5, 0.3507], ["H", 0.5, 0.8333, 0.3507], ["H", 0.6667, 0.6667, 0.3507], ["H", 0.6667, 0.1667, 0.3507], ["H", 0.8333, 0.5, 0.3507], ["H", 0.0, 0.8333, 0.3507], ["H", 1.0, 0.3333, 0.3507], ["Ga", 0.9927, 0.4943, 0.0016], ["Ga", 0.1729, 0.8421, 0.0003], ["Ga", 0.9998, 0.999, 0.9977], ["Ga", 0.1752, 0.3471, 0.9937], ["Ga", 0.3395, 0.6708, 0.0007], ["Ga", 0.3324, 0.166, 0.0036], ["Ga", 0.4849, 0.4923, 0.0001], ["Ga", 0.6671, 0.8351, 0.9998], ["Ga", 0.5017, 0.996, 0.9998], ["Ga", 0.6725, 0.342, 0.9981], ["Ga", 0.833, 0.6677, 0.0011], ["Ga", 0.8384, 0.1718, 0.0051], ["N", 0.1658, 0.6681, 0.0119], ["N", 0.3416, 0.0059, 0.0162], ["N", 0.1654, 0.1705, 0.0112], ["N", 0.3284, 0.5017, 0.0155], ["N", 0.5042, 0.8363, 0.0164], ["N", 0.5019, 0.3333, 0.0137], ["N", 0.661, 0.6626, 0.0127], ["N", 0.8361, 0.0021, 0.0139], ["N", 0.6687, 0.1719, 0.0119], ["N", 0.8314, 0.5025, 0.0155], ["N", 0.0007, 0.8343, 0.0136], ["N", 0.006, 0.3339, 0.0152], ["Ga", 0.1672, 0.6672, 0.056], ["Ga", 0.3348, 0.0005, 0.0579], ["Ga", 0.1651, 0.1681, 0.0556], ["Ga", 0.3317, 0.4996, 0.057], ["Ga", 0.5004, 0.8334, 0.0576], ["Ga", 0.501, 0.334, 0.0569], ["Ga", 0.6651, 0.6659, 0.0561], ["Ga", 0.8336, 0.9991, 0.0569], ["Ga", 0.6654, 0.1673, 0.0564], ["Ga", 0.8328, 0.5002, 0.0574], ["Ga", 0.0002, 0.8336, 0.0565], ["Ga", 0.0028, 0.3342, 0.0573], ["N", 0.0, 0.5, 0.0709], ["N", 0.1667, 0.8333, 0.0709], ["N", 0.0, 0.0, 0.0709], ["N", 0.1667, 0.3333, 0.0709], ["N", 0.3333, 0.6667, 0.0709], ["N", 0.3333, 0.1667, 0.0709], ["N", 0.5, 0.5, 0.0709], ["N", 0.6667, 0.8333, 0.0709], ["N", 0.5, 0.0, 0.0709], ["N", 0.6667, 0.3333, 0.0709], ["N", 0.8333, 0.6667, 0.0709], ["N", 0.8333, 0.1667, 0.0709], ["Ga", 0.0, 0.5, 0.1138], ["Ga", 0.1667, 0.8333, 0.1138], ["Ga", 0.0, 0.0, 0.1138], ["Ga", 0.1667, 0.3333, 0.1138], ["Ga", 0.3333, 0.6667, 0.1138], ["Ga", 0.3333, 0.1667, 0.1138], ["Ga", 0.5, 0.5, 0.1138], ["Ga", 0.6667, 0.8333, 0.1138], ["Ga", 0.5, 0.0, 0.1138], ["Ga", 0.6667, 0.3333, 0.1138], ["Ga", 0.8333, 0.6667, 0.1138], ["Ga", 0.8333, 0.1667, 0.1138], ["N", 0.1667, 0.6667, 0.1278], ["N", 0.3333, 1.0, 0.1278], ["N", 0.1667, 0.1667, 0.1278], ["N", 0.3333, 0.5, 0.1278], ["N", 0.5, 0.8333, 0.1278], ["N", 0.5, 0.3333, 0.1278], ["N", 0.6667, 0.6667, 0.1278], ["N", 0.8333, 1.0, 0.1278], ["N", 0.6667, 0.1667, 0.1278], ["N", 0.8333, 0.5, 0.1278], ["N", 0.0, 0.8333, 0.1278], ["N", 1.0, 0.3333, 0.1278], ["Ga", 0.1667, 0.6667, 0.1707], ["Ga", 0.3333, 1.0, 0.1707], ["Ga", 0.1667, 0.1667, 0.1707], ["Ga", 0.3333, 0.5, 0.1707], ["Ga", 0.5, 0.8333, 0.1707], ["Ga", 0.5, 0.3333, 0.1707], ["Ga", 0.6667, 0.6667, 0.1707], ["Ga", 0.8333, 1.0, 0.1707], ["Ga", 0.6667, 0.1667, 0.1707], ["Ga", 0.8333, 0.5, 0.1707], ["Ga", 0.0, 0.8333, 0.1707], ["Ga", 1.0, 0.3333, 0.1707], ["N", 0.0, 0.5, 0.1847], ["N", 0.1667, 0.8333, 0.1847], ["N", 0.0, 0.0, 0.1847], ["N", 0.1667, 0.3333, 0.1847], ["N", 0.3333, 0.6667, 0.1847], ["N", 0.3333, 0.1667, 0.1847], ["N", 0.5, 0.5, 0.1847], ["N", 0.6667, 0.8333, 0.1847], ["N", 0.5, 0.0, 0.1847], ["N", 0.6667, 0.3333, 0.1847], ["N", 0.8333, 0.6667, 0.1847], ["N", 0.8333, 0.1667, 0.1847], ["Ga", 0.0, 0.5, 0.2276], ["Ga", 0.1667, 0.8333, 0.2276], ["Ga", 0.0, 0.0, 0.2276], ["Ga", 0.1667, 0.3333, 0.2276], ["Ga", 0.3333, 0.6667, 0.2276], ["Ga", 0.3333, 0.1667, 0.2276], ["Ga", 0.5, 0.5, 0.2276], ["Ga", 0.6667, 0.8333, 0.2276], ["Ga", 0.5, 0.0, 0.2276], ["Ga", 0.6667, 0.3333, 0.2276], ["Ga", 0.8333, 0.6667, 0.2276], ["Ga", 0.8333, 0.1667, 0.2276], ["N", 0.1667, 0.6667, 0.2416], ["N", 0.3333, 1.0, 0.2416], ["N", 0.1667, 0.1667, 0.2416], ["N", 0.3333, 0.5, 0.2416], ["N", 0.5, 0.8333, 0.2416], ["N", 0.5, 0.3333, 0.2416], ["N", 0.6667, 0.6667, 0.2416], ["N", 0.8333, 1.0, 0.2416], ["N", 0.6667, 0.1667, 0.2416], ["N", 0.8333, 0.5, 0.2416], ["N", 0.0, 0.8333, 0.2416], ["N", 1.0, 0.3333, 0.2416], ["H", 0.3333, 1.0, 0.2639], ["H", 0.1667, 0.1667, 0.2639], ["H", 0.3333, 0.5, 0.2639], ["H", 0.5, 0.8333, 0.2639], ["H", 0.6667, 0.6667, 0.2639], ["H", 0.6667, 0.1667, 0.2639], ["H", 0.8333, 0.5, 0.2639], ["H", 0.0, 0.8333, 0.2639], ["H", 1.0, 0.3333, 0.2639], ["O", 0.1954, 0.6951, 0.697], ["O", 0.1725, 0.5813, 0.8336], ["O", 0.1423, 0.2693, 0.6546], ["O", 0.3987, 0.6734, 0.9635], ["Si", 0.3525, 0.9637, 0.9431], ["O", 0.6688, 0.5334, 0.6928], ["O", 0.4217, 0.1238, 0.9323], ["O", 0.0622, 0.2389, 0.7484], ["N", 0.5023, 0.912, 0.7767], ["N", 0.1797, 0.0778, 0.7498], ["N", 0.4783, 0.9479, 0.9599], ["Si", 0.3672, 0.4809, 0.7938], ["Si", 0.0102, 0.7419, 0.8591], ["O", 0.6122, 0.666, 0.8882], ["Si", 0.3131, 0.0215, 0.6683], ["N", 0.0324, 0.8706, 0.7042], ["P", 0.701, 0.5241, 0.9444], ["Si", 0.9133, 0.1611, 0.732], ["O", 0.3094, 0.3725, 0.7665], ["Si", 0.4095, 0.4409, 0.9361], ["O", 0.3196, 0.151, 0.6527], ["Si", 0.5091, 0.7295, 0.6769], ["O", 0.7085, 0.4229, 0.8038], ["O", 0.7978, 0.729, 0.7949], ["Si", 0.0296, 0.9628, 0.928], ["O", 0.4408, 0.9977, 0.6574], ["O", 0.9278, 0.1751, 0.8785], ["O", 0.8398, 0.4389, 0.6916], ["O", 0.6603, 0.5071, 0.8543], ["O", 0.5866, 0.7448, 0.763], ["O", 0.27, 0.2848, 0.7084], ["O", 0.3095, 0.0235, 0.7031], ["O", 0.7636, 0.7984, 0.7078], ["O", 0.7383, 0.9733, 0.8058], ["O", 0.9693, 0.9735, 0.9591], ["O", 0.9675, 0.3803, 0.9111], ["O", 0.9761, 0.4465, 0.7946], ["Si", 0.4683, 0.6626, 0.8956], ["Si", 0.2383, 0.063, 0.8485], ["O", 0.7318, 0.5275, 0.9111], ["O", 0.1426, 0.1365, 0.8627], ["Si", 0.9395, 0.7163, 0.7956], ["O", 0.6915, 0.1734, 0.7955], ["O", 0.7803, 0.3615, 0.7547], ["P", 0.2504, 0.5173, 0.8488], ["N", 0.5377, 0.5334, 0.801], ["O", 0.8916, 0.973, 0.8431], ["O", 0.503, 0.6319, 0.7042], ["O", 0.3588, 0.6803, 0.6574], ["Si", 0.3364, 0.1671, 0.9097], ["Si", 0.7176, 0.6099, 0.8816], ["O", 0.1311, 0.3976, 0.9575], ["O", 0.3525, 0.3747, 0.9682], ["O", 0.5387, 0.8758, 0.6923], ["O", 0.9079, 0.4104, 0.9664], ["Si", 0.5141, 0.8219, 0.9487], ["Si", 0.2015, 0.6955, 0.7324], ["Si", 0.7672, 0.5055, 0.6718], ["Si", 0.9992, 0.5105, 0.827], ["Si", 0.3973, 0.1599, 0.8079], ["P", 0.8955, 0.0561, 0.8149], ["Si", 0.6709, 0.0307, 0.7811], ["O", 0.6215, 0.7478, 0.6532], ["O", 0.9638, 0.0172, 0.7892], ["O", 0.2835, 0.8576, 0.9155], ["P", 0.4539, 0.7606, 0.7683], ["O", 0.6605, 0.0094, 0.6435], ["O", 0.2863, 0.4366, 0.826], ["O", 0.6612, 0.1557, 0.6917], ["Si", 0.6667, 0.2918, 0.7815], ["O", 0.0307, 0.8166, 0.9232], ["O", 0.086, 0.5362, 0.6505], ["N", 0.9685, 0.6469, 0.8271], ["O", 0.8694, 0.7296, 0.8729], ["O", 0.662, 0.3915, 0.6491], ["Si", 0.6531, 0.6516, 0.7768], ["Si", 0.2685, 0.3626, 0.6771], ["Si", 0.9109, 0.9204, 0.6965], ["O", 0.197, 0.8322, 0.7431], ["O", 0.7766, 0.0762, 0.7523], ["Si", 0.1196, 0.7405, 0.9156], ["O", 0.1819, 0.102, 0.9239], ["Si", 0.8216, 0.2868, 0.6856], ["O", 0.2229, 0.4722, 0.6916], ["O", 0.3429, 0.1168, 0.8777], ["O", 0.9268, 0.4015, 0.8538], ["O", 0.0757, 0.5447, 0.743], ["Si", 0.1793, 0.9535, 0.7265], ["O", 0.222, 0.9311, 0.965], ["O", 0.9126, 0.2792, 0.7121], ["O", 0.3829, 0.6349, 0.8635], ["O", 0.1704, 0.8745, 0.6541], ["O", 0.8231, 0.6421, 0.9603], ["N", 0.2308, 0.1307, 0.81], ["O", 0.4955, 0.2123, 0.7779], ["O", 0.6525, 0.3819, 0.9582], ["Si", 0.5965, 0.4454, 0.8229], ["O", 0.1016, 0.6179, 0.9378], ["Si", 0.6475, 0.6356, 0.7132], ["O", 0.6666, 0.8603, 0.9607], ["Si", 0.0112, 0.8106, 0.6685], ["O", 0.9231, 0.6246, 0.7672], ["O", 0.863, 0.2728, 0.6528], ["Si", 0.1162, 0.0265, 0.7856], ["O", 0.9367, 0.9692, 0.901], ["O", 0.961, 0.2074, 0.8188], ["O", 0.4688, 0.2965, 0.8296], ["O", 0.353, 0.7112, 0.7412], ["O", 0.3643, 0.6292, 0.7889], ["Si", 0.9372, 0.4882, 0.7632], ["Si", 0.585, 0.0143, 0.6732], ["O", 0.4113, 0.4451, 0.6578], ["Si", 0.9853, 0.3379, 0.8786], ["O", 0.0733, 0.8653, 0.7899], ["Si", 0.2116, 0.2486, 0.742], ["O", 0.4144, 0.3356, 0.9126], ["O", 0.661, 0.5852, 0.7458], ["O", 0.3664, 0.0342, 0.8297], ["O", 0.0723, 0.6756, 0.8827], ["O", 0.1161, 0.9005, 0.853], ["O", 0.9478, 0.9218, 0.6596], ["O", 0.5047, 0.8026, 0.9127], ["N", 0.8909, 0.6568, 0.6552], ["O", 0.9279, 0.0621, 0.7074], ["Si", 0.2016, 0.5856, 0.6744], ["O", 0.1579, 0.4147, 0.8722], ["Si", 0.9825, 0.0656, 0.8721], ["Si", 0.0308, 0.448, 0.9427], ["O", 0.3645, 0.5306, 0.9155], ["O", 0.5764, 0.5539, 0.9464]]}, "definitions": "The barrier for holes is the channel's valence edge less the insulator's, and that for electrons is the insulator's conduction edge less the channel's. By our own rule, the glass's valence edge passes over one filled level for every 20 anions, which in oxides usually puts it 0.2 to 0.7 eV under the highest, and with nitrogen can put it further. Its conduction edge passes over up to as many empty levels that are spread over fewer than ten atoms.", "run_times": ["r²SCAN and HSE06 on the channel's crystal (4 atoms): 11 s on 16 vCPUs (Intel Xeon).", "melt, quench and vibrations of the glass with PET-MAD, 6 runs (118 atoms): 2,451 to 3,202 s each on 4 vCPUs (AMD EPYC).", "r²SCAN relaxation of the glass in the DFT code, 5 runs (118 atoms): 135 to 715 s each on 16 vCPUs (AMD EPYC, Intel Xeon).", "levels of the glass in the DFT code, once with HSE06 and twice with dielectric-dependent PBE0, 5 runs (118 atoms): 357 to 1,189 s each on 16 vCPUs (AMD EPYC, Intel Xeon).", "r²SCAN relaxation of the glass in the DFT code, with no result: 418 s on 16 vCPUs (Intel Xeon).", "melt and quench of the insulator on the channel with PET-MAD, 10 runs (298 atoms): 1,027 to 4,419 s each on 16 vCPUs (AMD EPYC, Intel Xeon).", "r²SCAN relaxation of the stack in the DFT code, 10 runs (388 atoms): 448 to 1,323 s each on 16 vCPUs (AMD EPYC, Intel Xeon)."]}